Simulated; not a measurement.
{"formula": "Ag5ZnF8", "space_group": "I-4", "property": "band gap", "method": {"name": "HSE06, without phonons or spin–orbit coupling", "program": "dft", "known_error": "We have no test on such magnets, and in our tests on 44 magnetic insulators of 3d metals HSE06 missed the measured gap by 0.7 eV on average."}, "notes": ["The least direct gap is taken within one spin.", "Coordinates of k are in the reciprocal axes of the conventional cell.", "The remaining notes are on the crystal's structure and ground state.", "r²SCAN can choose the wrong magnetic order, or give one to a crystal that really has none."], "caution": "The crystal's structure or ground state is in some doubt; see the notes after the results.", "values": {"band_gap_eV": 1.69, "gap_type": "between opposite spins", "valence_top_at": "Γ", "conduction_bottom_at": "zone-boundary point k = (0, 0, 1)", "least_direct_gap_eV": 1.91, "least_direct_gap_at": "zone-boundary point k = (0, 0, 1)", "sizes_of_the_largest_moments_within_atomic_spheres_μB": {"Ag": 0.57}}, "structure": {"cell": {"a": 6.774, "c": 7.94}, "sites": [["Ag", "2a", 0, 0, 0], ["Ag", "8g", 0.0806, 0.2524, 0.6359], ["Zn", "2c", 0, 0.5, 0.25], ["F", "8g", 0.057, 0.2222, 0.3083], ["F", "8g", 0.0584, 0.3071, 0.9744]], "relaxed_in": "r²SCAN", "starting_structure": "a calculated one from the Alexandria database"}, "ground_state": {"method": "r²SCAN", "program": "dft", "energy_above_hull_meV_per_atom": 26, "band_gap_eV": 0.5, "magnetic_order": "ferromagnetic", "kind_of_order_is_decided_in_this_method": false}, "notes_on_the_results": {"notes": ["The valence top is in the majority spin, and the conduction bottom in the other.", "The remaining notes are on the crystal's structure and ground state.", "The crystal's relaxation moved far from the starting structure.", "The magnetic order is undecided, since the lowest states are too close to rank with confidence.", "The gap depends on the order: in r²SCAN and on the same k-points, another state, with opposed spins and no net moment, has a gap that is 0.09 eV wider."]}, "run_times": {"this_property": ["HSE06 single point with band energies (14 atoms, 45 k-points, bands at 4 k-points, spin-polarised): 61 s on 16 vCPUs (AMD EPYC)."]}}